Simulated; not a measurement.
{"formula": "C18H28CoF6O6", "space_group": "P-1", "property": "Bader charges", "method": {"name": "r²SCAN+rVV10, with Bader's analysis of the density", "program": "our DFT code", "known_error": "In our tests on over 100 crystals, our DFT code's and VASP's mean charges of an element differed by 0.01 e in the median, and by about 0.3 e at most, in perchlorates, where our DFT code's match a calculation with all the electrons."}, "notes": ["Sites are numbered by element in the order of the structure's list, and are given only where an element's atoms differ by 0.05 e or more.", "A Bader charge is not an oxidation state: in a salt it's usually smaller, and in an alloy it also counts how the atoms share the space.", "Our own script averages the atoms' charges, and gives any maximum of the density on a bond between two like atoms of a non-metal or metalloid to those atoms.", "The remaining notes are on the crystal's structure and ground state.", "Without a U, the gap in r²SCAN+rVV10 of a compound with moments on an open d shell can be several times too narrow.", "r²SCAN+rVV10 can choose the wrong magnetic order, or give one to a crystal that really has none."], "caution": "The crystal's structure or ground state is in some doubt; see the notes after the results.", "structure": {"cell": {"a": 5.316, "b": 8.56, "c": 11.805, "alpha": 78.79, "beta": 81.74, "gamma": 88.29}, "sites": [["Co", "1a", 0, 0, 0], ["H", "2i", 0.0578, 0.4356, 0.6697], ["H", "2i", 0.0341, 0.3104, 0.5685], ["H", "2i", 0.0881, 0.6443, 0.0465], ["H", "2i", 0.142, 0.9896, 0.6309], ["H", "2i", 0.2696, 0.4598, 0.5374], ["H", "2i", 0.2732, 0.6422, 0.9086], ["H", "2i", 0.3446, 0.9047, 0.39], ["H", "2i", 0.3649, 0.7225, 0.4887], ["H", "2i", 0.341, 0.7275, 0.23], ["H", "2i", 0.4036, 0.4057, 0.79], ["H", "2i", 0.3758, 0.557, 0.3392], ["H", "2i", 0.421, 0.6089, 0.0379], ["H", "2i", 0.4109, 0.1283, 0.5202], ["H", "2i", 0.4834, 0.8683, 0.9492], ["C", "2i", 0.0832, 0.1023, 0.2102], ["C", "2i", 0.0909, 0.0037, 0.7201], ["C", "2i", 0.1662, 0.3723, 0.607], ["C", "2i", 0.1859, 0.2319, 0.2639], ["C", "2i", 0.2023, 0.1315, 0.7567], ["C", "2i", 0.2719, 0.6741, 0.9939], ["C", "2i", 0.3575, 0.2569, 0.6655], ["C", "2i", 0.4766, 0.8164, 0.4281], ["C", "2i", 0.4787, 0.6503, 0.2745], ["O", "2i", 0.1715, 0.1513, 0.8605], ["O", "2i", 0.1783, 0.1103, 0.1037], ["O", "2i", 0.3073, 0.8414, 0.9828], ["F", "2i", 0.0751, 0.235, 0.3732], ["F", "2i", 0.1523, 0.3767, 0.1989], ["F", "2i", 0.4377, 0.2138, 0.2674]], "relaxed_in": "r²SCAN+rVV10", "starting_structure": "a measured one from the Crystallography Open Database"}, "values": {"mean_charges_e": {"Co": 1.48, "H": 0.07, "C": 0.44, "O": -1.21, "F": -0.68}, "charges_of_unlike_sites_e": {"H1": 0.03, "H2": 0.02, "H3": 0.06, "H4": 0.07, "H5": 0.0, "H6": 0.03, "H7": 0.01, "H8": 0.01, "H9": 0.02, "H10": 0.02, "H11": 0.0, "H12": 0.04, "H13": 0.01, "H14": 0.64, "C1": 0.81, "C2": -0.03, "C3": -0.02, "C4": 1.84, "C5": 0.88, "C6": 0.47, "C7": 0.07, "C8": -0.02, "C9": 0.0}, "mean_basin_volumes_Å3": {"Co": 8.8, "H": 6.4, "C": 8.0, "O": 14.8, "F": 15.3}}, "ground_state": {"method": "r²SCAN+rVV10", "program": "our DFT code", "energy_above_hull_meV_per_atom": 201, "magnetic_order": "ferromagnetic", "kind_of_order_is_decided_in_this_method": false}, "notes_on_the_results": {"notes": ["The remaining notes are on the crystal's structure and ground state.", "Its volume ends 5% smaller than in the measured structure from which it began. The calculation leaves out thermal and zero-point expansion.", "The magnetic order is undecided, since the lowest states are too close to rank with confidence."]}, "run_times": {"this_property": ["Our DFT code, r²SCAN+rVV10 single point with Bader charges (59 atoms, 96 k-points, spin-polarised): 1.8 min on 16 vCPUs (AMD EPYC)."]}}